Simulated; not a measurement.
{"material": "amorphous TiO₂", "defect": "interstitial F", "method": "These results are calculated by density functional theory, in the hybrid HSE06 unless a key names another functional. The film is modelled by 6 periodic cells, with no surface, which were chosen from 8 for a low energy and a wide gap. First the learned potential PET-MAD-S 1.6 quenched them from the melt at about 50 K/ps, with springs to keep hot anions from pairing. r²SCAN then aged each by keeping whichever of over 100 local disturbances lowered it, and r²SCAN+rVV10 relaxed it to zero stress. Plain r²SCAN then relaxed its atoms once more. Each site is a random hollow of a cell. The film only relaxes about the defect, and isn't melted or annealed with it, so an impurity that was there during growth may be bonded otherwise. The search can move the defect by a bond or more, and to another place at each charge. Our plane-wave PAW DFT code relaxed each charge at fixed volume and spin, first in r²SCAN (500 eV) from distorted starts and from the neighbouring charges' structures, and then in HSE06 (450 eV) from the best of those, at Γ. Spin–orbit coupling and zero-point motion are left out. Charged cells have Kumagai and Oba's correction, and vertical levels that of Gake et al., both in our own code, with the film's dielectric constants from perturbation theory in r²SCAN, at Γ in one to three of its cells.", "known_error": "In our tests, mostly on vacancies, H and main-group guests in oxides and nitrides, a site's thermodynamic level in HSE06 moved by 0.05 eV in VASP at the same structures (root mean square), by 0.2 in a cell four times as large, and by 0.2 with 60% more starts, which moved a mean of six sites by 0.1. Most hardly moved, and a few by 1 eV or more. Those starts moved HSE06's vertical levels by 0.4 eV, and formation energies in both HSE06 and r²SCAN by 0.2, apart from two sites in Si₃N₄. Where we compared them, HSE06's gaps of such cells lay from about 1.5 eV under measured ones (SiO₂ and AlN) to about 1 over (Nb₂O₅), so whether a level near an edge is in a real film's gap isn't settled.", "check_against_measurements": "In HSE06, eleven vertical levels in amorphous oxides were 0.9 eV from measured absorption, photoemission and detrapping energies (root mean square), which misses our bar of 0.6, though an absorption also has the attraction that these leave out. The error in a change was 1.2 eV, against 2.1 for predicting none. HSE06's thermodynamic levels in two silicate glasses failed against redox potentials in melts: under 80% of pairs were in order, and changes were worse than predicting none. A melt compensates each charge and these cells don't, and the errors follow the defect's charge, by about 1 eV for each unit.", "definitions": "A level is the Fermi level at which two relaxed charges are equal in energy, whatever barrier lies between them. A vertical level keeps the atoms of its first charge, and has no attraction between electron and hole. Each method's edges are its own highest filled and lowest empty levels of the same cell with nothing added. They can be tail states, and they and the film's own traps can lie on the miscoordinated atoms that a fast quench leaves. U is the level at which a charge gains an electron less that at which it loses one. It is given only at sites where every carrier is on or beside the defect, so its mean needn't be the difference of the mean levels. A carrier counts as spread if under about half of it lies in a sphere of 15 atoms' volume. So small a cell can't hold a shallow, hydrogen-like state. A state with no unpaired electron is spin-restricted. Each method has its own state of each charge, which is the lowest that it found, except that one with a spread carrier has to be 0.7 eV lower to count, and one with a carrier trapped elsewhere 0.5 eV. Charges that weren't tried can be lower, as the film itself can trap further carriers. A bond is any contact within 0.45 Å of the covalent radii's sum that no third atom bridges at over 80°. Formation energies have the Fermi level at the method's own valence edge, and exchange atoms with F₂ molecules. They leave out what the glass itself gained, where undoing the defect shows a gain. An atom's spin or share is that in its Voronoi cell.", "charges_tried": ["0", "−1"], "site": "4 of 6", "place_angstrom": [5.35, 0.91, 3.28], "the_host_cells_atoms_by_number_of_bonds_in_r2scan": {"O": {"2": 16, "3": 46, "4": 10}, "Ti": {"4": 2, "5": 7, "6": 22, "7": 5}}, "structure_before_relaxing_made_from_the_r2scan_host": {"lattice_angstrom": [[10.589, 0.21, 0.247], [0.209, 10.843, 0.093], [0.248, 0.098, 10.787]], "positions_angstrom": {"O1": [4.36, 4.48, 0.69], "O2": [4.4, 3.55, 3.91], "O3": [6.6, 5.68, 9.8], "O4": [8.26, 1.69, 6.59], "O5": [0.23, 1.23, 9.55], "O6": [7.53, 3.65, 0.26], "O7": [5.27, 7.75, 9.95], "O8": [6.3, 8.4, 4.4], "O9": [2.71, 1.0, 9.96], "O10": [9.65, 1.86, 1.42], "O11": [5.15, 6.38, 3.42], "O12": [9.17, 4.1, 5.79], "O13": [9.73, 1.47, 4.36], "O14": [2.16, 7.64, 7.29], "O15": [6.7, 1.44, 4.33], "O16": [5.92, 8.26, 1.43], "O17": [1.65, 4.91, 0.65], "O18": [1.21, 3.0, 5.16], "O19": [9.97, 8.36, 7.82], "O20": [5.02, 11.01, 8.32], "O21": [1.53, 2.36, 2.55], "O22": [9.52, 4.67, 0.93], "O23": [6.15, 6.33, 6.13], "O24": [5.36, 10.74, 5.59], "O25": [3.48, 8.51, 4.7], "O26": [8.58, 3.46, 3.26], "O27": [1.55, 10.95, 1.4], "O28": [8.72, 2.81, 9.04], "O29": [8.7, 8.13, 2.75], "O30": [2.65, 4.91, 3.05], "O31": [4.94, 8.17, 7.07], "O32": [1.84, 6.01, 9.26], "O33": [10.25, 10.26, 3.14], "O34": [4.23, 5.68, 8.46], "O35": [10.91, 2.48, 7.53], "O36": [5.1, 2.55, 6.89], "O37": [10.17, 9.68, 0.49], "O38": [9.34, 7.13, 9.93], "O39": [0.26, 6.91, 0.8], "O40": [6.67, 3.71, 5.25], "O41": [6.74, 1.2, 0.63], "O42": [2.88, 9.31, 10.65], "O43": [2.73, 1.71, 7.47], "O44": [11.11, 8.79, 5.41], "O45": [5.82, 2.89, 9.52], "O46": [7.45, 5.16, 7.65], "O47": [3.3, 1.69, 4.91], "O48": [8.9, 10.67, 8.82], "O49": [8.42, 9.99, 5.31], "O50": [7.3, 6.3, 1.31], "O51": [4.2, 1.84, 1.37], "O52": [4.95, 10.31, 0.23], "O53": [2.67, 10.22, 6.71], "O54": [0.58, 3.67, 9.79], "O55": [10.02, 5.3, 8.28], "O56": [1.89, 4.13, 7.5], "O57": [6.98, 10.3, 2.7], "O58": [10.8, 6.26, 3.55], "O59": [3.26, 3.32, 9.47], "O60": [7.68, 5.84, 3.73], "O61": [0.97, 5.72, 5.89], "O62": [1.43, 8.18, 2.59], "O63": [10.82, 11.07, 6.74], "O64": [1.62, 10.93, 4.31], "O65": [6.15, 3.85, 2.23], "O66": [8.93, 6.74, 6.02], "O67": [0.88, 9.55, 8.85], "O68": [3.35, 6.85, 1.35], "O69": [7.35, 7.69, 8.48], "O70": [3.64, 5.91, 5.79], "O71": [7.95, 9.17, 10.67], "O72": [3.68, 9.83, 2.31], "Ti73": [6.67, 10.25, 0.93], "Ti74": [4.72, 7.19, 5.14], "Ti75": [4.5, 4.93, 2.55], "Ti76": [3.33, 4.97, 10.17], "Ti77": [9.33, 1.34, 7.91], "Ti78": [10.54, 7.0, 5.12], "Ti79": [0.19, 1.1, 2.45], "Ti80": [3.29, 0.39, 0.86], "Ti81": [7.06, 7.41, 10.6], "Ti82": [7.59, 5.26, 5.56], "Ti83": [10.26, 8.7, 2.05], "Ti84": [9.67, 3.01, 10.75], "Ti85": [5.87, 6.61, 8.03], "Ti86": [2.47, 3.14, 3.86], "Ti87": [4.48, 9.92, 6.96], "Ti88": [1.69, 1.22, 5.97], "Ti89": [2.62, 5.83, 7.33], "Ti90": [1.63, 6.22, 1.99], "Ti91": [8.24, 2.57, 4.84], "Ti92": [4.11, 8.37, 0.59], "Ti93": [1.15, 9.03, 7.07], "Ti94": [7.24, 4.03, 9.18], "Ti95": [2.43, 9.41, 3.56], "Ti96": [5.74, 2.72, 0.76], "Ti97": [8.95, 6.79, 8.0], "Ti98": [1.48, 10.5, 10.35], "Ti99": [6.82, 10.24, 4.49], "Ti100": [10.8, 4.31, 6.84], "Ti101": [9.6, 9.2, 9.55], "Ti102": [10.9, 5.87, 10.48], "Ti103": [1.59, 2.42, 8.87], "Ti104": [5.2, 2.29, 5.07], "Ti105": [4.44, 1.93, 8.4], "Ti106": [7.01, 7.44, 2.92], "Ti107": [10.11, 10.49, 5.02], "Ti108": [7.96, 4.62, 2.05], "F109": [5.35, 0.91, 3.28]}}, "gap_in_hse06_ev": 4.23, "gap_in_r2scan_ev": 2.96, "levels": [{"charges": "0/−1", "above_valence_edge_in_hse06_ev": 1.23, "below_conduction_edge_in_hse06_ev": 3.01, "above_valence_edge_in_r2scan_ev": 0.55, "notes_on_hse06": ["Here a carrier lies mainly on the film's atoms beyond the defect's first neighbours at charge 0, in a trap that the film has anyway or that the defect made."]}], "states_in_hse06": [{"charge": "0", "unpaired_electrons": 1, "carriers": "some trapped elsewhere in the film", "lowest_of_the_charges_tried_at_fermi_levels": "below 1.23 eV", "formation_energy_in_hse06_ev": -1.15, "formation_energy_in_r2scan_ev": -1.51, "bonds_of_the_added_F": "Ti at 1.89, Ti at 2.07 Å", "atoms_with_most_spin": [{"atom": "O58", "spin": 0.85, "from_the_added_atom_angstrom": 6.8, "bonds": "Ti at 1.95, Ti at 2.04 Å"}, {"atom": "O61", "spin": 0.12, "from_the_added_atom_angstrom": 7.5, "bonds": "Ti at 1.83, Ti at 1.84 Å"}], "other_minima": [{"uncorrected_energy_over_this_in_hse06_ev": 0.08, "unpaired_electrons": 1}, {"uncorrected_energy_over_this_in_hse06_ev": 0.45, "unpaired_electrons": 1}], "unpaired_electrons_tried_in_either_method": [1], "starts": {"HSE06": 3, "r²SCAN": 21}, "largest_force_ev_per_angstrom": 0.039, "relaxed_positions_of_atoms_that_moved_over_0.15_angstrom": {"O1": [4.24, 4.72, 0.71], "O5": [0.41, 1.44, 9.52], "O6": [7.57, 3.51, 0.31], "O7": [5.21, 7.66, 10.08], "O9": [2.96, 0.88, 10.07], "O10": [9.79, 1.96, 1.39], "O12": [9.12, 4.11, 5.62], "O14": [1.93, 7.58, 7.24], "O19": [9.83, 8.65, 7.78], "O21": [1.7, 2.25, 2.52], "O24": [5.48, 10.47, 5.82], "O26": [8.45, 3.39, 3.16], "O29": [9.17, 7.67, 3.43], "O31": [4.86, 8.03, 7.23], "O33": [10.4, 10.28, 3.16], "O35": [10.86, 2.66, 7.43], "O36": [5.08, 2.46, 7.02], "O38": [9.66, 7.2, 9.8], "O39": [0.2, 6.95, 1.0], "O41": [6.88, 0.98, 0.85], "O44": [11.03, 8.91, 5.49], "O45": [5.79, 2.73, 9.68], "O46": [7.09, 4.85, 7.59], "O48": [8.98, 10.91, 8.97], "O49": [8.41, 10.1, 5.19], "O50": [7.49, 6.41, 1.31], "O52": [4.95, 10.23, 0.42], "O54": [0.44, 3.93, 9.62], "O55": [9.9, 5.39, 7.88], "O56": [1.84, 4.32, 7.36], "O57": [8.08, 9.21, 2.18], "O58": [10.71, 5.77, 3.51], "O61": [0.84, 5.75, 5.44], "O62": [1.17, 7.9, 3.03], "O68": [3.21, 7.0, 1.53], "O69": [7.36, 7.48, 8.48], "O71": [7.79, 9.12, 10.45], "O72": [3.41, 9.68, 2.31], "Ti73": [6.75, 10.02, 1.03], "Ti77": [9.36, 1.48, 7.87], "Ti78": [10.39, 7.19, 4.81], "Ti83": [10.03, 8.79, 2.14], "Ti85": [5.89, 6.44, 8.0], "Ti87": [4.45, 9.77, 7.13], "Ti95": [2.32, 9.28, 3.7], "Ti96": [5.9, 2.48, 0.82], "Ti97": [9.08, 7.0, 7.91], "Ti98": [1.62, 10.55, 10.31], "Ti100": [10.77, 4.48, 6.56], "Ti101": [9.6, 9.38, 9.59], "Ti102": [10.93, 6.01, 10.6], "Ti103": [1.47, 2.7, 8.67], "Ti104": [5.26, 2.41, 5.18], "Ti105": [4.35, 1.82, 8.52], "Ti106": [7.26, 7.54, 2.88], "F109": [5.76, -0.31, 2.78]}}, {"charge": "−1", "unpaired_electrons": 0, "lowest_of_the_charges_tried_at_fermi_levels": "above 1.23 eV", "formation_energy_in_hse06_ev": 0.08, "formation_energy_in_r2scan_ev": -0.96, "correction_included_in_hse06_ev": -0.1, "bonds_of_the_added_F": "Ti at 1.89, Ti at 2.07 Å", "other_minima": [{"uncorrected_energy_over_this_in_hse06_ev": 0.34, "unpaired_electrons": 0}], "unpaired_electrons_tried_in_either_method": [0], "starts": {"HSE06": 3, "r²SCAN": 10}, "largest_force_ev_per_angstrom": 0.037, "relaxed_positions_of_atoms_that_moved_over_0.15_angstrom": {"O1": [4.23, 4.8, 0.65], "O5": [0.36, 1.4, 9.56], "O6": [7.58, 3.48, 0.31], "O7": [5.19, 7.63, 10.09], "O9": [2.91, 0.9, 10.04], "O10": [9.78, 1.95, 1.42], "O12": [9.14, 4.08, 5.64], "O14": [2.19, 7.77, 7.36], "O19": [9.91, 8.58, 7.77], "O20": [4.93, 10.89, 8.38], "O21": [1.67, 2.29, 2.55], "O24": [5.47, 10.5, 5.8], "O26": [8.44, 3.38, 3.17], "O29": [9.17, 7.72, 3.53], "O31": [4.96, 8.04, 7.15], "O36": [5.09, 2.44, 7.01], "O38": [9.66, 7.21, 9.81], "O39": [0.14, 6.94, 1.03], "O41": [6.9, 0.94, 0.84], "O45": [5.81, 2.69, 9.66], "O46": [7.0, 4.77, 7.57], "O48": [8.96, 10.82, 8.91], "O50": [7.44, 6.39, 1.32], "O52": [4.95, 10.23, 0.39], "O54": [0.47, 3.87, 9.69], "O55": [9.72, 5.23, 8.03], "O57": [8.08, 9.15, 2.13], "O58": [10.94, 5.81, 3.7], "O61": [0.87, 5.93, 5.99], "O62": [1.16, 7.92, 3.02], "O65": [6.08, 3.86, 2.08], "O68": [3.18, 7.03, 1.59], "O69": [7.38, 7.41, 8.45], "O71": [7.77, 9.08, 10.42], "O72": [3.43, 9.69, 2.31], "Ti73": [6.74, 9.98, 1.0], "Ti78": [10.48, 7.12, 4.78], "Ti81": [6.9, 7.33, 10.56], "Ti83": [10.02, 8.76, 2.16], "Ti85": [5.84, 6.39, 7.95], "Ti87": [4.42, 9.75, 7.08], "Ti89": [2.5, 5.95, 7.28], "Ti90": [1.56, 6.16, 2.12], "Ti92": [4.0, 8.38, 0.75], "Ti95": [2.33, 9.31, 3.71], "Ti96": [5.93, 2.43, 0.79], "Ti97": [9.09, 6.94, 7.91], "Ti100": [10.75, 4.48, 6.69], "Ti102": [10.92, 5.99, 10.62], "Ti103": [1.5, 2.65, 8.74], "Ti104": [5.27, 2.41, 5.15], "Ti105": [4.36, 1.81, 8.5], "Ti106": [7.27, 7.53, 2.9], "F109": [5.79, -0.33, 2.77]}}]}